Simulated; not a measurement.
{"property": "capture of carriers at a defect's level", "host": "wurtzite GaN", "formula": "GaN", "space_group": "P6_3mc", "defect": "Ca on a site of Ga next to Mg on a site of Ga", "symbol": "Ca_Ga–Mg_Ga", "level": "(+1/0)", "method": "Every value is calculated by DFT, and not measured, in our plane-wave PAW DFT code. Each is under its method's name: the screened hybrid HSE06; DD-r²SCAN, which is r²SCAN with a share of 1/ε∞ = 0.184 of unscreened exact exchange; the middle-range hybrid HISS; or plain r²SCAN, whose gap is too narrow. The cell has 156 sites, on r²SCAN's lattice, with one mean-value k-point and smooth cutoffs centred on 480 eV (HSE06 and HISS) and 510 eV (DD-r²SCAN and r²SCAN). Each charge's start came from a search of many sites, shapes and spins in r²SCAN and HSE06, on an earlier build. HSE06 relaxed those starts. To find two states that a downhill path joins, one charge's structure is then given the other charge and relaxed. Each method relaxed both states at those spins, and followed each along the line through the minima, with closed shells kept unpolarised. Lower electronic states were searched for at both minima's structures, and not at the other points. The points take a looser SCF tolerance than the default, which moved a test's energy by under 0.2 meV. Where the carrier leaves its orbital on the defect, the difference of the two curves is extended as a straight line. Levels have Kumagai and Oba's correction (Phys. Rev. B 89, 195205), and count from that method's own band edges. The ions beyond the cell are added, as a second vibration that a point charge displaces, to the relaxation energies, Huang–Rhys factors, light, barriers and cross-sections. Cross-sections follow Alkauskas, Yan and Van de Walle (Phys. Rev. B 90, 075202), on each method's anharmonic curves. All take HSE06's electron–phonon coupling with the bands within 26 meV of the edge, uncorrected for the cell's charge, and a point charge's Sommerfeld factor at HSE06's harmonic mean mass. That analysis is by our own code. There is no spin–orbit coupling, dispersion term, vibrational entropy or narrowing of the gap by vibrations.", "lab_check": {"result": "This kind missed most of the marks that were set before it was compared with measurements. Only its levels passed. The figures are HSE06's, mostly for Si, Ge and GaN, and no gate oxide or silicon nitride was checked.", "levels": "Passed in HSE06 and DD-r²SCAN, and missed in the other two. 55 of 57 were found, and missed by 0.13 eV on average (10% of the gap), and by up to 0.67. DD-r²SCAN's missed by 0.13, HISS's by 0.18 and r²SCAN's by 0.28. Differences within a host missed by 0.14 eV, which is 90% of their mean size, though those over 0.2 eV had the right sign in 93% of pairs. The only three in oxides (Ga₂O₃ and ZnO) were all about 0.4 eV too shallow (34 to 71% of their depth). HSE06's gaps of GaN and AlN are 8% too narrow, and the other hybrids' 5 to 16% too wide. Oxides' gaps may be further off.", "relaxation_energies": "Missed. 20 were too large by 0.17 eV on average (53% of the measured mean), as an offset and not a factor, and the other hybrids' were larger still. In GaN about 0.07 eV of that comes from how the measured ones are defined. Changes within a host were good to 28%, and those over 0.1 eV had the right sign in 96% of pairs. Ten phonon energies were 37% too low, largely as they leave out the ions beyond the cell.", "light": "Missed. All 16 energies were too low, by 0.45 eV on average (17%; DD-r²SCAN's missed by 12% and HISS's by 11%) and by up to 1.3 in ZnO, though changes over 0.2 eV within a host all had the right sign. Ten widths in GaN were within 11% on average, but their order was unreliable.", "cross_sections": "Missed badly. 30 of 44 got a value. The 16 that release under three times their relaxation energy were off by a median factor of 10, and by up to 10⁵. The other 14 were off by a median factor of about 6,000, and by up to 10¹⁰ or more, nearly all too low, as were all 7 at attractive centres.", "barriers": "Missed. The cross-sections' own had a value for only 11, which missed by 0.02 eV on average, or as much as their size. Of the 16 classical barriers on the curves, 8 were under 0.1 eV, and the rest were 0.12 to 2.3 eV. So a high barrier or a small cross-section here doesn't show that the real capture is slow."}, "known_error": "A random sample, of 69 levels of 25 defects, was repeated in HSE06 in a cell about twice as large, at one k-point. In gaps over 2 eV the levels moved by 0.3% of the gap on average, the relaxation energies by 1.5% of their mean and the barriers by 5% of theirs. In narrower gaps those were 1.3%, 7% and 27%, the last mostly in a few cases. Cross-sections typically moved under twofold, but at worst by over 10⁵ (in Ge). By the later, fuller set of those repeats, about one in nine distances between the minima, and one in seven Huang–Rhys factors, moved by 10% or more. Searching 26 crossings in all coordinates changed their barriers by about 20% of their mean, and lowered 5 by over 0.1 eV. In a small cell, VASP's HSE06 repeated 172 sums of the two relaxation energies to 0.3% of their mean in the wider gaps, and to 0.5% in the narrower. In one more it ended in another electronic state, and was 55% higher. A barrier that rests on an extended curve is rough. Searching 61 defects again, with three times the random moves, found a lower state at 7 of their 183 stable charges (4%).", "definitions": "Q is the mass-weighted distance along the straight line from the higher charge's minimum (x = 0) to the lower's (x = 1). A charge's relaxation energy is its energy at the other's structure above its own minimum. Its phonon energy is from the cell's curvature along Q about that minimum, and its Huang–Rhys factor counts the phonons in its relaxation. A barrier on the curves is the least classical energy at which the two states meet, with the carrier at its band's edge. Tunnelling or a crossing off the line can make a real activation energy far lower, and a repulsive centre's field adds to it. Marcus's is (released − λ)²/4λ, for the mean relaxation energy λ, where the two are within twofold. A capture is inverted if it releases more than the final charge's relaxation energy. Light's energies are vertical ones, between the level and that band's edge. They're given where they lie in the gap and both charges keep the carrier on the defect, and don't show that it glows. A width is at half height, for a Gaussian. It takes one vibration along the line for all those in the cell, and so is narrower than they would give wherever soft and stiff ones both take part. A cross-section is for direct capture by many phonons alone, into one final structure, and is the coefficient over √(3kT/m), with the density-of-states mass. It leaves out capture through excited or hydrogen-like states, other vibrations, Auger capture and light, so a real one can be far larger. The carrier is taken to be in its band, though many oxides trap holes by themselves. A host's atom between the sites, with an empty site beside it, has sometimes just swung aside by about 1 Å, with its bonds whole. A small v is a vacancy.", "notes_with_values_in_HSE06_unless_they_name_another_method": ["Some of these results are doubtful; see the notes after them."], "band_gap_eV": {"HSE06": 3.21, "DD-r²SCAN": 3.69, "HISS": 4.06, "r²SCAN": 2.36}, "level_above_valence_band_eV": {"HSE06": 2.2, "DD-r²SCAN": 2.38, "HISS": 2.63, "r²SCAN": 1.61}, "distance_between_the_minima_u½Å": {"HSE06": 3.04, "DD-r²SCAN": 3.06, "HISS": 3.05, "r²SCAN": 3.01}, "longest_move_of_an_atom_Å": {"HSE06": 0.3, "DD-r²SCAN": 0.3, "HISS": 0.3, "r²SCAN": 0.3}, "part_of_each_relaxation_energy_from_ions_beyond_the_cell_eV": 0.14, "states": [{"charge": 1, "net_spin_μB": 1, "structure_in_HSE06": "One N lies between the sites, with 1 N at 1.38 Å, 1 Mg at 2.02 Å and 2 Ga at 2.03 to 2.05 Å. One Ca lies 0.36 Å from a 4-fold site of Ga, with 4 N at 2.23 to 2.57 Å. One Mg lies 0.44 Å from a 4-fold site of Ga, with 4 N at 1.93 to 2.14 Å. A 4-fold site of N is empty, 1.04 Å from the N, 4.58 Å from the Ca and 2.01 Å from the Mg.", "relaxation_energy_eV": {"HSE06": 0.98, "DD-r²SCAN": 1.02, "HISS": 1.1, "r²SCAN": 0.89}, "phonon_energy_meV": {"HSE06": 27, "DD-r²SCAN": 28, "HISS": 29, "r²SCAN": 26}, "Huang_Rhys_factor": {"HSE06": 32.0, "DD-r²SCAN": 33.0, "HISS": 35.0, "r²SCAN": 30.0}}, {"charge": 0, "net_spin_μB": 2, "structure_in_HSE06": "One N lies between the sites, with 1 N at 1.36 Å, 1 Mg at 1.98 Å and 2 Ga at 2.04 to 2.05 Å. One Ca lies 0.37 Å from a 4-fold site of Ga, with 4 N at 2.23 to 2.47 Å. One Mg lies 0.51 Å from a 4-fold site of Ga, with 4 N at 1.96 to 2.28 Å. A 4-fold site of N is empty, 1.20 Å from the N, 4.57 Å from the Ca and 1.87 Å from the Mg.", "relaxation_energy_eV": {"HSE06": 1.07, "DD-r²SCAN": 1.13, "HISS": 1.2, "r²SCAN": 0.99}, "phonon_energy_meV": {"HSE06": 31, "DD-r²SCAN": 32, "HISS": 33, "r²SCAN": 30}, "Huang_Rhys_factor": {"HSE06": 31.0, "DD-r²SCAN": 33.0, "HISS": 34.0, "r²SCAN": 30.0}}], "electron_capture": {"reaction": "Ca_Ga–Mg_Ga(+1) + e⁻ → Ca_Ga–Mg_Ga(0)", "centre": "attractive", "energy_released_eV": {"HSE06": 1.01, "DD-r²SCAN": 1.31, "HISS": 1.43, "r²SCAN": 0.75}, "barrier_rests_on_an_extended_curve_in": "DD-r²SCAN and HISS", "barrier_on_the_curves_eV": {"HSE06": 0.0, "DD-r²SCAN": 0.01, "HISS": 0.01, "r²SCAN": 0.02}, "Marcus's_barrier_eV": {"HSE06": 0.0, "DD-r²SCAN": 0.01, "HISS": 0.02, "r²SCAN": 0.01}, "emitted_light_eV": {"DD-r²SCAN": 0.18, "HISS": 0.23}, "absorbed_light_that_frees_the_carrier_eV": {"HSE06": 1.99, "DD-r²SCAN": 2.33, "HISS": 2.53, "r²SCAN": 1.64}, "doubts_on_the_cross_section": "A value over 2.1e-13 cm² passes what s-wave scattering allows at 300 K, so it only shows that the capture is very fast.", "direct_multiphonon_cross_section_at_300_K_cm²": {"HSE06": 7.9e-13, "DD-r²SCAN": 7.2e-13, "HISS": 6.2e-13, "r²SCAN": 4e-13}, "its_range_among_the_hybrids_in_decades": 0.1, "in_HSE06": {"coupling_eV_per_u½Å": 0.11, "coupling_taken_at": "Ca_Ga–Mg_Ga(0)", "Sommerfeld_factor_at_300_K": 7.4, "coefficient_at_300_K_cm³_per_s": 2e-05, "cross_section_cm²": {"150 K": 1.9e-12, "450 K": 4.5e-13}, "its_activation_energy_near_300_K_eV": -0.03}}, "hole_capture": {"reaction": "Ca_Ga–Mg_Ga(0) + h⁺ → Ca_Ga–Mg_Ga(+1)", "centre": "neutral", "energy_released_eV": {"HSE06": 2.2, "DD-r²SCAN": 2.38, "HISS": 2.63, "r²SCAN": 1.61}, "Marcus's_barrier_eV": {"HSE06": 0.34, "DD-r²SCAN": 0.4, "HISS": 0.48, "r²SCAN": 0.12}, "emitted_light_eV": {"HSE06": 1.22, "DD-r²SCAN": 1.36, "HISS": 1.53, "r²SCAN": 0.72}, "its_width_at_0_K_eV": {"HSE06": 0.43, "DD-r²SCAN": 0.44, "HISS": 0.46, "r²SCAN": 0.4}, "absorbed_light_that_frees_the_carrier_eV": {"DD-r²SCAN": 3.51, "HISS": 3.83}, "direct_multiphonon_cross_section_at_300_K_cm²": {"HSE06": 5e-20, "DD-r²SCAN": 4.8e-21, "HISS": 7.9e-22, "r²SCAN": 4.6e-17}, "its_range_among_the_hybrids_in_decades": 1.8, "in_HSE06": {"coupling_eV_per_u½Å": 0.016, "coupling_taken_at": "Ca_Ga–Mg_Ga(+1)", "Sommerfeld_factor_at_300_K": 1.0, "coefficient_at_300_K_cm³_per_s": 5e-13, "cross_section_cm²": {"150 K": 9.7e-21, "450 K": 2.6e-19}, "its_activation_energy_near_300_K_eV": 0.09}}, "agreement_between_methods": {"the_level_lies": {"in the gap's upper half": "HSE06, DD-r²SCAN, HISS and r²SCAN"}, "the_lower_barrier_on_the_curves_is": {"the electron's": "HSE06, DD-r²SCAN, HISS and r²SCAN"}, "the_electron's_capture_is": {"not inverted": "HSE06 and r²SCAN", "inverted": "DD-r²SCAN and HISS"}, "the_hole's_capture_is": {"inverted": "HSE06, DD-r²SCAN, HISS and r²SCAN"}, "range_of_λ_among_the_hybrids_as_percent_of_its_mean": 12}, "atoms_in_HSE06": {"orbital_that_takes_the_carrier": "By Löwdin's projections at x = 0.5 and one k-point, which can make like atoms differ, it has 40% on Ga3 (mostly p), 7% on N8 (mostly p), 6% on N10 (mostly p) and 6% on N1 (mostly s), and 6% on the half of the atoms that is furthest from the defect.", "bonds_and_near_distances_that_change_most_Å_from_+1_to_0": ["N1–Ga3 3.39 → 3.25", "N2–Mg1 2.138 → 2.277", "N2–Ca1 2.571 → 2.468", "Ga3–N10 1.868 → 1.952", "Ga3–N8 1.872 → 1.953", "Ga3–N9 1.859 → 1.924", "Ga4–N10 2.004 → 1.946"], "columns": "atom | place at x = 0, in Å from the defect's middle | move to x = 1, in Å | moments at x = 0 and 1, in μB | Bader charges likewise", "nearest_atoms": ["Ca1 | -2.80 0.37 0.21 | 0.02 0.02 0.01 | 0.02 0.03 | 1.48 1.48", "Mg1 | 0.34 0.83 0.58 | 0.16 -0.04 -0.02 | 0.06 0.13 | 1.67 1.67", "N1 | 0.78 -0.80 -0.54 | -0.16 -0.04 -0.03 | 0.36 0.44 | -0.99 -0.98", "N2 | -0.60 -0.75 -0.51 | -0.14 -0.02 -0.02 | 0.37 0.38 | -0.99 -0.99", "N3 | 0.11 2.52 -0.32 | 0.01 -0.02 0.01 | 0.00 0.01 | -1.84 -1.84", "N4 | 0.10 0.54 2.49 | 0.01 -0.01 -0.02 | 0.00 0.01 | -1.84 -1.84", "Ga1 | 1.59 -2.40 0.40 | -0.01 0.06 -0.01 | 0.02 0.06 | 1.67 1.64", "Ga2 | 1.60 -0.41 -2.37 | -0.01 0.01 0.05 | 0.02 0.06 | 1.67 1.65", "N5 | -3.05 2.52 -0.31 | 0.01 0.01 0.00 | 0.00 0.00 | -1.73 -1.74", "N6 | -4.80 -0.48 -0.31 | 0.01 0.00 0.00 | 0.00 0.00 | -1.73 -1.74", "N7 | -3.06 0.50 2.45 | 0.01 0.00 0.01 | 0.00 0.00 | -1.73 -1.74", "Ga3 | 3.62 0.72 0.52 | -0.24 -0.15 -0.09 | 0.01 0.35 | 1.56 1.09", "N8 | 3.27 0.52 2.34 | 0.03 0.01 0.03 | 0.00 0.08 | -1.67 -1.68", "N9 | 4.88 -0.40 -0.26 | 0.02 0.01 0.01 | 0.00 0.05 | -1.67 -1.68", "N10 | 3.26 2.38 -0.26 | 0.04 0.02 0.01 | 0.00 0.07 | -1.67 -1.68", "Ga4 | 4.91 3.33 0.38 | -0.01 -0.03 0.00 | 0.00 0.01 | 1.68 1.68"]}, "curves_in_HSE06": {"columns": "x | Q in u½Å | the cell's energy in eV above its own minimum, of Ca_Ga–Mg_Ga(+1) | of Ca_Ga–Mg_Ga(0). Brackets mark a point that the curve leaves out, as one charge's electrons are changing their state there or before it, and a dash one that wasn't obtained.", "points": ["-1.86 | -5.66 | 2.595 | –", "-1.35 | -4.10 | 1.391 | –", "-0.87 | -2.64 | 0.591 | –", "-0.41 | -1.25 | 0.135 | (1.551)", "0.00 | 0.00 | 0.000 | 0.925", "0.25 | 0.76 | 0.052 | 0.546", "0.50 | 1.52 | 0.209 | 0.251", "0.75 | 2.28 | 0.471 | 0.065", "1.00 | 3.04 | 0.838 | 0.000", "1.37 | 4.16 | 1.559 | 0.149", "1.74 | 5.28 | 2.463 | 0.606", "2.12 | 6.43 | 3.518 | 1.402", "2.51 | 7.64 | 4.666 | 2.596"]}, "host_crystal": {"primitive_cell_Å": ["3.1839 0.0000 0.0000", "-1.5920 2.7574 0.0000", "0.0000 0.0000 5.1846"], "supercell_matrix": [[3, -1, 1], [-2, -3, 2], [1, -2, -2]], "nearest_image_Å": 12.6, "means_over_directions_in_r²SCAN": {"optical_permittivity": 5.43, "static_permittivity": 9.95, "mean_longitudinal_optical_phonon_meV": 91}, "masses_of_one_band_and_valley_in_HSE06": {"electron": {"density_of_states": 0.2, "harmonic_mean": 0.2}, "hole": {"density_of_states": 1.4, "harmonic_mean": 0.51}}}, "notes_on_the_results": {"notes_with_values_in_HSE06_unless_they_name_another_method": ["This Ca_Ga–Mg_Ga(0) lies 1.95 eV above the lowest that was found at that charge, and so is metastable. The level between the two charges' lowest states is at 0.25 eV from the valence band's edge.", "At its own structure Ca_Ga–Mg_Ga(0) has a lower electronic state than the one whose values are given: by 0.46 eV in r²SCAN (net spin 0 μB).", "At the other charge's structure Ca_Ga–Mg_Ga(0) has a lower electronic state than the one whose values are given: by 1.60 eV in HSE06 (net spin 0 μB), 1.59 eV in DD-r²SCAN (net spin 0 μB), 1.71 eV in HISS (net spin 0 μB) and 1.56 eV in r²SCAN (net spin 0 μB)."]}, "run_times": ["HSE06 relaxation and search for lower electronic states in our DFT code, 4 runs (156 atoms): 22 to 66 s each on one H100.", "HSE06 in our DFT code: both charges' relaxations, the points of both curves, and the searches for lower electronic states (156 atoms): 212 s on one H100.", "HSE06 relaxation of the perfect supercell, and band edges in the primitive cell, in our DFT code (156 atoms): 19 s on one H200.", "HSE06 electron–phonon couplings with the band edges in our DFT code (156 atoms): 153 s on one H100.", "DD-r²SCAN in our DFT code: both charges' relaxations, the points of both curves, and the searches for lower electronic states (156 atoms): 262 s on one H100.", "DD-r²SCAN relaxation of the perfect supercell, and band edges in the primitive cell, in our DFT code (156 atoms): 17 s on one H200.", "HISS in our DFT code: both charges' relaxations, the points of both curves, and the searches for lower electronic states (156 atoms): 268 s on one H100.", "HISS relaxation of the perfect supercell, and band edges in the primitive cell, in our DFT code (156 atoms): 28 s on one H200.", "r²SCAN in our DFT code: both charges' relaxations, the points of both curves, and the searches for lower electronic states (156 atoms): 1,065 s on 32 vCPUs (AMD EPYC 9755).", "r²SCAN relaxation of the perfect supercell, and band edges in the primitive cell, in our DFT code (156 atoms): 12 s on one H200."]}